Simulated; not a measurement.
{"formula": "AgGaSe2", "space_group": "I-42d", "property": "surface energy and band edges", "of": {"face": "(1 0 2)", "termination": "Se, with Ag2Ga2Se2 at 0.13 Å beneath it as cut"}, "method": {"name": "r²SCAN on a slab, with HSE06 for the band edges that are marked so", "program": "dft", "known_error": "In our tests on ten faces, ionisation energies were on average 0.4 eV off in HSE06 and 0.8 in r²SCAN, and up to 1.1 and 1.7 too low (MgO), and seven faces' affinities 0.3 and 0.4 eV off on average, and up to 0.9 and 1.2; the surface energy is untested."}, "notes": ["The cut breaks 4.1 Ag–Se (2.65 Å) and 4.1 Ga–Se (2.42 Å) bonds per nm², for the two new faces together.", "The slab is bare and stoichiometric. A learned potential (PET-OMat) chose its cut and starting positions, from which r²SCAN relaxed it, with its middle held. A reconstruction may have been missed.", "The remaining notes are on the crystal's structure and ground state.", "r²SCAN puts Cu's and Ag's filled d levels too high, so such a compound's gap is typically 0.6 to 1.1 eV too narrow, and can close."], "values": {"surface_energy_J_per_m2": 0.39, "ionisation_energy_eV": 5.66, "electron_affinity_eV": 4.82, "ionisation_energy_hse06_eV": 6.04, "electron_affinity_hse06_eV": 4.63, "gap_at_face_eV": 0.84, "tensile_surface_stress_averaged_over_directions_N_per_m": 0.3, "outer_atoms_move_out_from_slab_middle_A": {"Se": 0.39}}, "structure": {"cell": {"a": 6.016, "c": 10.995}, "sites": [["Ag", "4a", 0, 0, 0], ["Ga", "4b", 0, 0, 0.5], ["Se", "8d", 0.2823, 0.25, 0.125]], "relaxed_in": "r²SCAN", "starting_structure": "a measured one from the Crystallography Open Database", "slab": {"atoms": 72, "thickness_A": 18.3, "surface_cell": {"a": 6.02, "b": 16.3, "gamma": 90.0}}}, "ground_state": {"method": "r²SCAN", "program": "dft", "energy_above_hull_meV_per_atom": 0, "magnetic_order": "none"}, "run_times": {"this_property": ["The learned potential PET-OMat, first guess at the structure, which DFT may not use (8 atoms): 9 s on 4 vCPUs (AMD EPYC).", "The learned potential PET-OMat, screening and relaxations of candidate slabs, 3 runs (at most 128 atoms): from 45 s (1 face) to 5.0 min (13 faces) on 16 vCPUs, summing to 7.1 min.", "r²SCAN relaxation in a fixed cell, 6 runs (cell with vacuum): from 1.9 min (24 atoms, 16 k-points, 3 steps) to 12 min (72 atoms, 8 k-points, 4 steps) on 16 vCPUs, summing to 33 min.", "r²SCAN single point, 8 runs (cell with vacuum): from 32 s (24 atoms, 25 k-points) to 5.8 min (72 atoms, 10 k-points) on 16 vCPUs, summing to 15 min.", "r²SCAN single point, 5 runs: from 23 s (8 atoms, 175 k-points) to 2.2 min (24 atoms, 9 k-points, cell with vacuum) on 4 vCPUs (AMD EPYC), summing to 5.5 min.", "r²SCAN single point with band energies, 3 runs (cell with vacuum): from 90 s (32 atoms, 25 k-points, bands at 20 k-points) to 12 min (72 atoms, 10 k-points, bands at 14 k-points) on 16 vCPUs (AMD EPYC), summing to 21 min.", "r²SCAN single point with band energies, 2 runs (8 atoms, bands at 1 k-point): 8 s (75 k-points) and 10 s (5×5×5 k-mesh) on 4 vCPUs (AMD EPYC).", "HSE06 single point with band energies (8 atoms, 75 k-points, bands at 2 k-points): 69 s on 16 vCPUs (AMD EPYC).", "HSE06 single point, 2 runs (24 atoms, 9 k-points, cell with vacuum): 4.0 to 5.1 min each on 16 vCPUs (AMD EPYC).", "HSE06 single point (48 atoms, 3 k-points, cell with vacuum): 13 min on 32 vCPUs (AMD EPYC).", "Together these used 30 vCPU-hours.", "These runs were for 3 cuts of its faces together."]}}